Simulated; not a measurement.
{"formula": "HfNi5Si", "space_group": "P4/mmm", "property": "plasma frequency and Fermi velocity", "method": {"name": "r²SCAN", "program": "The DFT code and BoltzTraP2 26.3.1", "known_error": "In our tests on 28 metals, its plasma frequencies missed the measured ones by 13% in the median and were mostly too high, most of all in the magnets Fe and FeSn, at 1.7 and 2.6 times the measured."}, "notes": ["BoltzTraP2 interpolated the bands from 220 irreducible k-points. The sums over the Fermi surface are at 300 K, without spin–orbit coupling. The plasma frequency is Drude's, unscreened. All electrons are taken to have one mean free path λ, which isn't calculated. Correlations that make electrons heavier are left out."], "values": {"plasma_frequency_eV": 2.79, "rms_fermi_velocity_1e5_m_per_s": 3.91, "resistivity_times_mean_free_path_1e-16_ohm_m2": 31.1, "lowest_plasma_frequency_eV": 2.65, "highest_plasma_frequency_eV": 2.85, "resistivity_times_mean_free_path_along_best_axis_1e-16_ohm_m2": 30.6, "resistivity_times_mean_free_path_along_worst_axis_1e-16_ohm_m2": 31.3}, "structure": {"cell": {"a": 3.697, "c": 6.359}, "sites": [["Hf", "1a", 0, 0, 0], ["Ni", "1c", 0.5, 0.5, 0], ["Ni", "4i", 0, 0.5, 0.2912], ["Si", "1d", 0.5, 0.5, 0.5]], "relaxed_in": "r²SCAN", "starting_structure": "a calculated one from the Alexandria database"}, "ground_state": {"method": "r²SCAN", "program": "dft", "energy_above_hull_meV_per_atom": 85, "magnetic_order": "none"}, "notes_on_the_results": {"notes": ["The plasma frequency is 2.85 eV in the ab plane and 2.65 along c, with a root mean square of 2.79. On their own k-mesh, these sums have 0.24 states per eV and atom at the Fermi level.", "The resistivity times λ is 31.3 × 10⁻¹⁶ Ω m² in the ab plane and 30.6 along c, with a harmonic mean of 31.1."]}, "run_times": {"this_property": ["r²SCAN single point with band energies, 3 runs (7 atoms, 486 k-points): from 13 s (bands at 90 k-points) to 27 s (bands at 320 k-points) on 4 vCPUs (AMD EPYC), summing to 61 s.", "BoltzTraP2, band interpolation and Boltzmann transport, 2 runs (7 atoms, 3 bands): 5 s (220 irreducible k-points) and 7 s (90 irreducible k-points) on 4 vCPUs (Intel Xeon).", "Together these used 4.9 vCPU-minutes."]}}